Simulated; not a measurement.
{"formula": "Ta2RhPt", "space_group": "I4/mmm", "property": "Bader charges", "method": {"name": "r²SCAN, with Bader's analysis of the density", "program": "our DFT code", "known_error": "In our tests on over 100 crystals, our DFT code's and VASP's mean charges of an element differed by 0.01 e in the median, and by about 0.3 e at most, in perchlorates, where our DFT code's match a calculation with all the electrons."}, "notes": ["A Bader charge is not an oxidation state: in a salt it's usually smaller, and in an alloy it also counts how the atoms share the space.", "Our own script averages the atoms' charges, and gives any maximum of the density on a bond between two like atoms of a non-metal or metalloid to those atoms.", "Electrons between the atoms, as in an electride, count as an atom's unless the density has a maximum there.", "The values leave out spin–orbit coupling."], "values": {"mean_charges_e": {"Ta": 1.13, "Rh": -0.86, "Pt": -1.4}, "mean_basin_volumes_Å3": {"Ta": 13.6, "Rh": 16.8, "Pt": 19.4}}, "structure": {"cell": {"a": 3.989, "c": 7.966}, "sites": [["Ta", "4d", 0, 0.5, 0.25], ["Rh", "2a", 0, 0, 0], ["Pt", "2b", 0, 0, 0.5]], "relaxed_in": "r²SCAN", "starting_structure": "a calculated one from the Alexandria database"}, "ground_state": {"method": "r²SCAN", "program": "our DFT code", "energy_above_hull_meV_per_atom": 0, "magnetic_order": "none"}, "run_times": {"this_property": ["Our DFT code, r²SCAN single point with Bader charges (4 atoms, 3,456 k-points): 19 s on 4 vCPUs (AMD EPYC)."]}}